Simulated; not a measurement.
{"material": "ZrS₃ on SnS", "family": "stacked monolayers of unlike semiconductors", "design": {"first": "SnS", "second": "ZrS3"}, "what": "The band offsets of one monolayer on another. The barrier for an electron is the second sheet's conduction edge less the first's, and for a hole the first's valence edge less the second's. Where a sheet's two faces are of different elements, the one named last faces the other sheet. A polar sheet's free structure may be given either way up. No sheet's stability was tested. Structures are Cartesian, in Å.", "method": "Each free sheet is relaxed in r²SCAN+rVV10 within its structure type, after a rough relaxation in PBEsol. Its band edges against the vacuum are HSE06's, with r²SCAN's shift by spin–orbit coupling. A slightly strained common cell, relaxed in r²SCAN+rVV10, adds the dipole that joining makes. It stands for a twisted or incommensurate stack, on which the spacing and binding depend. The sheets' mixing of states and screening of each other are left out, as are excitons, and an alloy is one ordered cell. All is in VASP, without spin polarisation.", "check_against_measurements": {"summary": "No barrier for electrons was scored against a measurement in this family. Five between dichalcogenides of Mo, W or Pt were missed by 0.07 eV on average (Baranowski 2017, Li 2021, Catanzaro 2023, Zhao 2024, Zhang 2025). The one that was found for another sheet, from MoS₂ into BN, is converted from two measurements for holes that disagree (Xing 2020, Huberich 2026), and the calculation is 1.3 eV under their mean. The barrier for holes failed its check, mostly through doubtful measurements that it missed by up to 2.8 eV, as from WSe₂ into SnS₂ (Zribi 2019). It was 0.4 to 0.5 eV too small into BN from three dichalcogenides (Ulstrup 2019, Sushko 2020, Magorrian 2022), and 0.4 too large from MoSe₂ into PbI₂ (Xiao 2020). From WS₂ into GaS it is 0.97 eV, against 0.58 for stoichiometric GaS and 0.92 for a sulphur-poor film (Lu 2021). The least change below is a guess from those misses. No binding energy was checked.", "properties": {"barrier for electrons": {"bar": "unchecked", "least_change_taken_as_resolved": "0.6 eV"}}, "failed": {"barrier for holes": "an error in a change of 1.12 eV, against a bar of 0.35 and 1.07 for predicting no change, mostly through three doubtful measurements among nine"}}, "first": {"name": "SnS", "formula": "SnS", "structure_type": "puckered, like black phosphorus", "edges_against_the_facing_vacuum_eV": {"r2SCAN": {"valence": -4.925, "conduction": -3.03}, "HSE06": {"valence": -5.128, "conduction": -2.912}, "HSE06_with_spin_orbit_shift": {"valence": -5.123, "conduction": -2.997}}, "edges_in_this_cell's_zone": ["0.56 Å⁻¹ from Γ", "0.66 Å⁻¹ from Γ"], "gap_eV": 2.126, "least_direct_gap_eV": 2.324, "vacuum_rise_from_far_to_facing_side_eV": -0.0, "before_relaxing": {"symbols": ["Sn", "S", "Sn", "S"], "cell": [[4.026, 0.0, 0.0], [0.0, 4.4408, 0.0], [0.0, 0.0, 16.5864]], "positions": [[0.0, 0.177632, 9.5864], [2.013, 2.042768, 9.5864], [2.013, 2.398032, 7.0], [0.0, -0.177632, 7.0]]}, "relaxed": {"symbols": ["Sn", "S", "Sn", "S"], "cell": [[3.966142, 0.0, 0.0], [0.0, 4.347258, 0.0], [0.0, 0.0, 16.953471]], "positions": [[0.0, 0.215361, 9.953471], [1.983071, 1.958268, 9.53263], [1.983071, 2.38899, 7.0], [0.0, 4.131897, 7.420841]]}}, "second": {"name": "ZrS3", "formula": "ZrS3", "structure_type": "chains of trigonal prisms, like ZrSe₃", "edges_against_the_facing_vacuum_eV": {"r2SCAN": {"valence": -6.283, "conduction": -4.78}, "HSE06": {"valence": -6.617, "conduction": -4.6}, "HSE06_with_spin_orbit_shift": {"valence": -6.613, "conduction": -4.6}}, "edges_in_this_cell's_zone": ["0.24 Å⁻¹ from Γ", "Γ"], "gap_eV": 2.013, "least_direct_gap_eV": 2.033, "vacuum_rise_from_far_to_facing_side_eV": -0.0, "before_relaxing": {"symbols": ["Zr", "Zr", "S", "S", "S", "S", "S", "S"], "cell": [[3.676942, 0.0, 0.0], [0.0, 5.219255, 0.0], [0.0, 0.0, 19.914611]], "positions": [[2.757707, 0.743109, 11.330891], [0.919236, 3.323566, 8.58372], [0.919236, 4.903999, 12.865038], [0.919236, 0.728393, 9.471279], [2.757707, 3.338282, 10.443332], [0.919236, 1.761316, 12.914611], [2.757707, 2.305359, 7.0], [2.757707, 4.381931, 7.049573]]}, "relaxed": {"symbols": ["Zr", "Zr", "S", "S", "S", "S", "S", "S"], "cell": [[3.635424, 0.0, 0.0], [0.0, 5.155382, 0.0], [0.0, 0.0, 19.916545]], "positions": [[2.726569, 0.718008, 11.340712], [0.908857, 3.298899, 8.575833], [0.908857, 4.837023, 12.907882], [0.908857, 0.720564, 9.472277], [2.726569, 3.296344, 10.444268], [0.908857, 1.74495, 12.916545], [2.726569, 2.271957, 7.0], [2.726569, 4.335267, 7.008663]]}}, "alignment": "type II, with electrons in ZrS₃ and holes in SnS, 0.61 eV apart", "barriers_from_first_into_second_eV": {"electron": -1.517, "hole": 1.404}, "stack": {"principal_strains": [[0.0077, -0.0239], [0.0257, -0.0075]], "spacing_A": 3.389, "rigid_binding_meV_per_A2": 16.94, "rise_of_second_sheet_by_the_dipole_eV": 0.085, "before_relaxing": {"symbols": ["Sn", "S", "Sn", "S", "Sn", "S", "Sn", "S", "Sn", "S", "Sn", "S", "Sn", "S", "Sn", "S", "Sn", "S", "Sn", "S", "Sn", "S", "Sn", "S", "Sn", "S", "Sn", "S", "Sn", "S", "Sn", "S", "Sn", "S", "Sn", "S", "Zr", "Zr", "S", "S", "S", "S", "S", "S", "Zr", "Zr", "S", "S", "S", "S", "S", "S", "Zr", "Zr", "S", "S", "S", "S", "S", "S", "Zr", "Zr", "S", "S", "S", "S", "S", "S", "Zr", "Zr", "S", "S", "S", "S", "S", "S", "Zr", "Zr", "S", "S", "S", "S", "S", "S", "Zr", "Zr", "S", "S", "S", "S", "S", "S", "Zr", "Zr", "S", "S", "S", "S", "S", "S"], "cell": [[8.979504, 0.0, 0.0], [-3.594542, 16.998321, 0.0], [0.0, 0.0, 26.749016]], "positions": [[5.478234, 1.701572, 9.953471], [2.90218, 1.131482, 9.53263], [2.684763, 0.75722, 7.0], [-0.093272, 15.29675, 7.420841], [4.280053, 7.367679, 9.953471], [1.703999, 6.797589, 9.53263], [1.486582, 6.423328, 7.0], [2.303089, 3.964535, 7.420841], [2.085672, 3.590274, 9.953471], [-0.490382, 3.020184, 9.53263], [8.271705, 2.645923, 7.0], [0.108709, 0.187131, 7.420841], [5.276254, 16.811191, 9.953471], [2.7002, 16.241101, 9.53263], [2.482783, 15.866839, 7.0], [3.29929, 13.408047, 7.420841], [3.081873, 13.033786, 9.953471], [0.505819, 12.463696, 9.53263], [0.288402, 12.089435, 7.0], [1.104909, 9.630643, 7.420841], [0.887492, 9.256381, 9.953471], [-1.688562, 8.686291, 9.53263], [7.073524, 8.31203, 7.0], [-1.089472, 5.853238, 7.420841], [7.672615, 5.478976, 9.953471], [5.096561, 4.908887, 9.53263], [4.879144, 4.534625, 7.0], [5.695651, 2.075833, 7.420841], [-0.310689, 14.922488, 9.953471], [-2.886743, 14.352399, 9.53263], [5.875344, 13.978137, 7.0], [-2.287652, 11.519345, 7.420841], [6.474434, 11.145083, 9.953471], [3.89838, 10.574994, 9.53263], [3.680963, 10.200732, 7.0], [4.49747, 7.74194, 7.420841], [1.026276, 12.858084, 15.408304], [4.058981, 11.793051, 18.173183], [4.996857, 10.525176, 13.841134], [2.486832, 13.918372, 17.276739], [2.598425, 10.732762, 16.304748], [3.111455, 13.073971, 13.832471], [1.973801, 11.577164, 19.749016], [3.231912, 9.876378, 19.740353], [4.169787, 8.608504, 15.408304], [7.202492, 7.543471, 18.173183], [-0.839135, 6.275596, 13.841134], [5.630344, 9.668792, 17.276739], [5.741936, 6.483182, 16.304748], [6.254967, 8.824391, 13.832471], [5.117313, 7.327584, 19.749016], [6.375423, 5.626798, 19.740353], [-1.89172, 10.733294, 15.408304], [1.140985, 9.668261, 18.173183], [2.078861, 8.400386, 13.841134], [-0.431164, 11.793582, 17.276739], [-0.319571, 8.607972, 16.304748], [0.193459, 10.949181, 13.832471], [-0.944195, 9.452374, 19.749016], [0.313915, 7.751588, 19.740353], [1.251791, 6.483714, 15.408304], [4.284496, 5.418681, 18.173183], [5.222372, 4.150805, 13.841134], [2.712348, 7.544002, 17.276739], [2.82394, 4.358392, 16.304748], [3.33697, 6.699601, 13.832471], [2.199316, 5.202794, 19.749016], [3.457427, 3.502008, 19.740353], [4.395302, 2.234133, 15.408304], [7.428007, 1.1691, 18.173183], [4.771342, 16.899546, 13.841134], [5.855859, 3.294421, 17.276739], [2.37291, 17.107133, 16.304748], [6.480482, 2.45002, 13.832471], [5.342828, 0.953213, 19.749016], [3.006396, 16.250749, 19.740353], [7.313298, 4.358923, 15.408304], [1.3665, 3.293891, 18.173183], [2.304376, 2.026015, 13.841134], [-0.205649, 5.419212, 17.276739], [-0.094056, 2.233602, 16.304748], [0.418974, 4.57481, 13.832471], [8.260824, 3.078004, 19.749016], [0.53943, 1.377218, 19.740353], [-2.117235, 17.107664, 15.408304], [0.915469, 16.042632, 18.173183], [1.853346, 14.774756, 13.841134], [2.937863, 1.169631, 17.276739], [-0.545087, 14.982343, 16.304748], [3.562485, 0.32523, 13.832471], [-1.16971, 15.826745, 19.749016], [0.0884, 14.125959, 19.740353], [3.944272, 14.982874, 15.408304], [-2.002527, 13.917841, 18.173183], [-1.064651, 12.649966, 13.841134], [5.404829, 16.043162, 17.276739], [5.516421, 12.857552, 16.304748], [6.029451, 15.198761, 13.832471], [4.891798, 13.701954, 19.749016], [6.149908, 12.001168, 19.740353]]}, "relaxed": {"symbols": ["Sn", "S", "Sn", "S", "Sn", "S", "Sn", "S", "Sn", "S", "Sn", "S", "Sn", "S", "Sn", "S", "Sn", "S", "Sn", "S", "Sn", "S", "Sn", "S", "Sn", "S", "Sn", "S", "Sn", "S", "Sn", "S", "Sn", "S", "Sn", "S", "Zr", "Zr", "S", "S", "S", "S", "S", "S", "Zr", "Zr", "S", "S", "S", "S", "S", "S", "Zr", "Zr", "S", "S", "S", "S", "S", "S", "Zr", "Zr", "S", "S", "S", "S", "S", "S", "Zr", "Zr", "S", "S", "S", "S", "S", "S", "Zr", "Zr", "S", "S", "S", "S", "S", "S", "Zr", "Zr", "S", "S", "S", "S", "S", "S", "Zr", "Zr", "S", "S", "S", "S", "S", "S"], "cell": [[8.979504, 0.0, 0.0], [-3.594542, 16.998321, 0.0], [0.0, 0.0, 26.257529]], "positions": [[5.454549, 1.713589, 9.974995], [2.905082, 1.117691, 9.544792], [2.676387, 0.766337, 7.001507], [-0.077841, 15.284874, 7.451541], [4.27464, 7.388564, 9.984429], [1.714869, 6.786652, 9.565724], [1.479639, 6.432699, 7.012202], [2.315203, 3.952349, 7.437523], [2.08039, 3.61254, 9.99295], [-0.478659, 2.999515, 9.561297], [8.26275, 2.656033, 7.009587], [0.119581, 0.170214, 7.412282], [5.277371, 16.832035, 9.954401], [2.713937, 16.23558, 9.561335], [2.467853, 15.879044, 7.008826], [3.311298, 13.39648, 7.406773], [3.074732, 13.058101, 9.949991], [0.516697, 12.454946, 9.562709], [0.27542, 12.099078, 7.009883], [1.117548, 9.61902, 7.424663], [0.874864, 9.276723, 9.975864], [-1.680561, 8.666717, 9.548309], [7.061232, 8.323312, 7.003097], [-1.076682, 5.838323, 7.421653], [7.655327, 5.48947, 9.959928], [5.101722, 4.902342, 9.544834], [4.863001, 4.547499, 7.0], [5.709313, 2.066276, 7.433449], [-0.330969, 14.935816, 10.003897], [-2.878973, 14.330883, 9.543761], [5.869297, 13.986485, 7.000863], [-2.273423, 11.50332, 7.444024], [6.462982, 11.156599, 9.989127], [3.906449, 10.568731, 9.554675], [3.670257, 10.211265, 7.005275], [4.509079, 7.730777, 7.435411], [1.021174, 12.862297, 14.945948], [4.057317, 11.794533, 17.672286], [5.016185, 10.507257, 13.365065], [2.480107, 13.919858, 16.821876], [2.59821, 10.73111, 15.803931], [3.103333, 13.072709, 13.40882], [1.991905, 11.55906, 19.25734], [3.215694, 9.895213, 19.246042], [4.173277, 8.606335, 14.950557], [7.203924, 7.54244, 17.671813], [-0.821237, 6.27392, 13.396591], [5.631997, 9.670008, 16.81406], [5.74045, 6.483596, 15.805898], [6.23262, 8.836922, 13.350732], [5.135195, 7.311545, 19.253251], [6.353322, 5.643873, 19.25073], [-1.892647, 10.735051, 14.942784], [1.141397, 9.667509, 17.672957], [2.111428, 8.377976, 13.36353], [-0.432966, 11.794003, 16.813501], [-0.317632, 8.609818, 15.803624], [0.167769, 10.967806, 13.351374], [-0.926616, 9.436195, 19.254184], [0.293623, 7.7715, 19.250108], [1.25266, 6.481024, 14.952666], [4.283581, 5.417376, 17.673753], [5.243567, 4.123528, 13.347357], [2.711927, 7.544441, 16.817516], [2.824306, 4.357563, 15.802058], [3.31968, 6.704013, 13.37041], [2.216899, 5.185258, 19.254986], [3.437026, 3.518466, 19.25132], [4.398527, 2.235992, 14.944507], [7.428795, 1.168254, 17.672813], [4.778608, 16.887141, 13.404448], [5.853318, 3.296843, 16.81643], [5.967315, 0.108968, 15.804862], [6.478027, 2.467755, 13.382184], [5.360741, 0.937484, 19.254233], [2.986211, 16.271001, 19.25034], [7.312566, 4.366298, 14.952077], [1.36638, 3.294205, 17.673499], [2.320207, 2.001187, 13.362258], [-0.203844, 5.415973, 16.822619], [-0.092132, 2.234307, 15.804711], [0.389126, 4.600936, 13.348095], [8.279011, 3.059292, 19.257529], [0.522645, 1.394998, 19.246251], [1.478744, 0.107084, 14.952197], [0.915948, 16.041681, 17.673029], [1.885833, 14.740621, 13.340297], [2.940148, 1.170887, 16.813829], [-0.546226, 14.982975, 15.802867], [3.54828, 0.341497, 13.350411], [-1.151959, 15.810772, 19.253913], [0.065685, 14.142489, 19.251201], [3.942826, 14.979434, 14.956757], [-2.002879, 13.91723, 17.673881], [-1.04822, 12.636003, 13.354039], [5.406905, 16.041207, 16.820679], [5.517758, 12.857529, 15.80434], [-2.97053, 15.227305, 13.349995], [4.90897, 13.684291, 19.254799], [6.129031, 12.017553, 19.250434]]}}, "run_times": ["r²SCAN+rVV10 relaxation of a free sheet in VASP, on 8×8 k-points (4 atoms): 1,563 s on 16 vCPUs (AMD EPYC).", "r²SCAN and HSE06 bands of a free sheet in VASP, on 12×12 k-points (4 atoms): 526 s on 16 vCPUs (AMD EPYC).", "r²SCAN bands of a free sheet with spin–orbit coupling in VASP, on 36×36 k-points (4 atoms): 2,094 s on 16 vCPUs (AMD EPYC).", "r²SCAN+rVV10 relaxation of a free sheet in VASP, on 9×6 k-points (8 atoms): 1,529 s on 16 vCPUs (AMD EPYC).", "r²SCAN and HSE06 bands of a free sheet in VASP, on 14×10 k-points (8 atoms): 818 s on 60 vCPUs (Intel Xeon).", "r²SCAN bands of a free sheet with spin–orbit coupling in VASP, on 14×10 k-points (8 atoms): 204 s on 60 vCPUs (Intel Xeon).", "r²SCAN+rVV10 search for the stack's spacing in VASP, on 3×2 k-points (100 atoms): 4,917 s on 60 vCPUs (AMD EPYC).", "r²SCAN+rVV10 relaxation of the stack in VASP, on 3×2 k-points (100 atoms): 5,065 s on 60 vCPUs (AMD EPYC).", "r²SCAN+rVV10 energy and dipole of the stack in VASP, on 3×2 k-points (100 atoms): 1,517 s on 60 vCPUs (AMD EPYC).", "r²SCAN+rVV10 energy and dipole of the stack's lower sheet in VASP, on 3×2 k-points (36 atoms): 758 s on 60 vCPUs (AMD EPYC).", "r²SCAN+rVV10 energy and dipole of the stack's upper sheet in VASP, on 3×2 k-points (64 atoms): 1,464 s on 60 vCPUs (AMD EPYC)."]}